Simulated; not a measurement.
{"formula": "Ag2CuPSe4", "space_group": "I-4", "property": "Seebeck coefficient against doping and temperature", "of": {"carriers": "electrons"}, "method": {"name": "Boltzmann equation at a constant relaxation time, on r²SCAN's bands with spin–orbit coupling", "program": "The DFT code and BoltzTraP2 26.3.1", "known_error": "In our tests on 18 doped crystals with gaps under 1 eV in r²SCAN, it missed 76 measured coefficients by 24 μV/K in the median, and nine in ten by under 100."}, "notes": ["BoltzTraP2 interpolated the bands from 414 k-points that symmetry leaves distinct, and misses further points near the edges by about 5 meV.", "Each mass is that of one parabolic band with as many electrons and the same conductivity or Seebeck coefficient. Those are of the electrons alone, and count the undoped crystal's own among them.", "The values without an axis are for grains of all orientations side by side.", "While one sign of carrier conducts, the coefficient depends on how the relaxation time changes with energy, and not on its length. The second set of values has scattering in proportion to the density of states, which in doped crystals missed measurements by more, nearly always falling short, and sometimes had the wrong sign.", "Doping only moves the Fermi level in the static crystal's bands, which is crude at 10²¹ per cm³. Phonon drag and polarons are left out, and whether the crystal can be so doped or so heated isn't calculated.", "The remaining notes are on the crystal's structure and ground state.", "r²SCAN puts Cu's and Ag's filled d levels too high, so such a compound's gap is typically 0.6 to 1.1 eV too narrow, and can close."], "caution": "Some of these results are doubtful; see the notes after them.", "structure": {"cell": {"a": 5.94, "c": 10.575}, "sites": [["Ag", "2a", 0, 0, 0], ["Ag", "2c", 0, 0.5, 0.25], ["Cu", "2b", 0, 0, 0.5], ["P", "2d", 0, 0.5, 0.75], ["Se", "8g", 0.202, 0.2648, 0.6273]], "relaxed_in": "r²SCAN", "starting_structure": "a calculated one from the Alexandria database"}, "values": {"net_doping_per_cm3": [1e+18, 1e+19, 1e+20, 1e+21], "seebeck_coefficient_microvolt_per_K": {"300 K": [-211, -74, -36, null], "600 K": [-305, -140, -79, null], "900 K": [-246, -208, -126, null]}, "seebeck_coefficient_with_scattering_by_density_of_states_microvolt_per_K": {"300 K": [-154, -30, 41, null], "600 K": [-237, -72, 32, null], "900 K": [-231, -118, 9, null]}, "seebeck_coefficient_by_axis_microvolt_per_K": {"a": {"300 K": [-211, -74, -40, null], "600 K": [-306, -142, -87, null], "900 K": [-245, -213, -138, null]}, "c": {"300 K": [-210, -73, -30, null], "600 K": [-304, -138, -62, null], "900 K": [-248, -198, -99, null]}}, "conductivity_over_relaxation_time_1e18_per_ohm_m_s": {"300 K": [0.23, 1.9, 9.6, null], "600 K": [0.2, 1.7, 8.7, null], "900 K": [0.36, 1.4, 7.4, null]}, "conductivity_over_relaxation_time_by_axis_1e18_per_ohm_m_s": {"a": {"300 K": [0.23, 1.9, 9.7, null], "600 K": [0.2, 1.7, 8.9, null], "900 K": [0.37, 1.4, 7.7, null]}, "c": {"300 K": [0.24, 1.9, 9.4, null], "600 K": [0.2, 1.7, 8.2, null], "900 K": [0.36, 1.3, 6.7, null]}}, "undoped_seebeck_coefficient_microvolt_per_K": {"600 K": -334, "900 K": -218}, "undoped_seebeck_coefficient_with_scattering_by_density_of_states_microvolt_per_K": {"600 K": -422, "900 K": -254}, "undoped_seebeck_coefficient_by_axis_microvolt_per_K": {"a": {"600 K": -325, "900 K": -214}, "c": {"600 K": -351, "900 K": -227}}, "undoped_conductivity_over_relaxation_time_1e18_per_ohm_m_s": {"600 K": 0.025, "900 K": 0.29}, "undoped_conductivity_over_relaxation_time_by_axis_1e18_per_ohm_m_s": {"a": {"600 K": 0.025, "900 K": 0.3}, "c": {"600 K": 0.025, "900 K": 0.29}}, "undoped_carriers_of_each_sign_per_cm3": {"600 K": 1.1e+17, "900 K": 1.7e+18}, "fermi_level_above_the_conduction_band_bottom_eV": {"300 K": [0.01, 0.14, 0.42, null], "600 K": [-0.05, 0.11, 0.37, null], "900 K": [-0.08, 0.05, 0.31, null]}, "conductivity_mass_in_electron_masses": {"300 K": [0.12, 0.15, 0.29, null], "600 K": [0.14, 0.17, 0.32, null], "900 K": [0.19, 0.21, 0.38, null]}, "seebeck_mass_in_electron_masses": {"300 K": [0.11, 0.12, 0.26, null], "600 K": [0.12, 0.13, 0.3, null], "900 K": [0.15, 0.17, 0.35, null]}, "highest_power_factor_over_relaxation_time_1e10_W_per_m_K2_s": {"300 K": 3.4, "600 K": 12, "900 K": 23}, "doping_at_that_power_factor_per_cm3": {"300 K": 2e+20, "600 K": 3e+20, "900 K": 5e+20}, "seebeck_coefficient_at_that_power_factor_microvolt_per_K": {"300 K": -47, "600 K": -83, "900 K": -110}, "with_a_coefficient_of_at_least_100_microvolt_per_K": {"highest_power_factor_over_relaxation_time_1e10_W_per_m_K2_s": {"300 K": 1.2, "600 K": 3.4}, "doping_at_that_power_factor_per_cm3": {"300 K": 3e+18, "600 K": 2e+19}, "seebeck_coefficient_at_that_power_factor_microvolt_per_K": {"300 K": -136, "600 K": -100}}, "gap_of_these_bands_eV": 0.58}, "ground_state": {"method": "r²SCAN", "program": "dft", "energy_above_hull_meV_per_atom": 13, "magnetic_order": "none"}, "notes_on_the_results": {"notes": ["The undoped crystal's own electrons and holes change the coefficient by 10 μV/K or more up to 10¹⁸ per cm³ at 900 K, and the second set's often at heavier doping and lower temperature too. Those values hang on the gap, and on giving electrons and holes the same relaxation time. r²SCAN usually makes a gap too narrow. HSE06 gives these bands a gap of 1.22 eV.", "The bands have a gap of 0.58 eV, against a gap of 0.64 eV without spin–orbit coupling.", "Within 0.3 eV of their bottom, the conduction bands have minima at Γ (one valley).", "The undoped values hang on the gap, and the coefficient above all on the assumption that electrons and holes have the same relaxation time. At 300 K the gap is too wide for the sums to give them.", "A null Seebeck coefficient at one doping is where the Fermi level would lie over 0.5 eV beyond the gap, which wasn't calculated.", "The highest power factor is sought among the dopings of 10¹⁷ to 10²¹ per cm³ that give the coefficient the carriers' own sign, and leave the Fermi level within 0.5 eV of the gap. At 300, 600 and 900 K it is still rising at one of those limits. At 300 and 600 K its coefficient is under 100 μV/K in size, so the carriers' own conduction of heat would leave a poor thermoelectric."]}, "run_times": {"this_property": ["r²SCAN+SOC single point with band energies, 4 runs (8 atoms, 5×5×5 k-mesh): from 14 s (bands at 21 k-points) to 2.1 min (bands at 153 k-points) on 16 vCPUs (AMD EPYC), summing to 4.0 min.", "BoltzTraP2, band interpolation and Boltzmann transport (8 atoms, 12 bands, 414 irreducible k-points): 20 s on 4 vCPUs (AMD EPYC).", "BoltzTraP2, band interpolation and search for valleys (8 atoms, 12 bands, 414 irreducible k-points): 18 s on 4 vCPUs (AMD EPYC).", "Together these used 67 vCPU-minutes."]}}